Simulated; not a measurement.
{"fragment": "NH3", "formula": "H3N", "covered_by": "PhEt*, 2 in the cell, or 1.3 a nm²", "abbreviations": {"PhEt": "ethylbenzene, C8H10"}, "face": "Ru(0001)", "about": "Part of a network of reactions for the thermal atomic layer deposition of Ru on itself. The slab was cut from the crystal at rev-vdW-DF2's lattice (a = 2.711, c = 4.276 Å), and is 6.4 Å thick, with its lowest 50% of atoms held. In rev-vdW-DF2's tests of this slab with Cl, CO and an adatom, a finer k-mesh than the energies' moved an energy of adsorption by up to 0.01 eV (0.5%), a wider cell (where the site was the same) by 0.01 eV (0.6%), and more held layers by 0.07 eV (3.3%), where the percentages are of those energies' mean size.", "method": "Plane-wave PAW DFT in our DFT code. rev-vdW-DF2 made the structures and vibrations, from starts that learned potentials proposed, and r²SCAN+rVV10, optB88-vdW and RPBE are single points on those structures. optB88-vdW is close kin to rev-vdW-DF2, so their agreement shows little. RPBE has no dispersion, so it binds large fragments too weakly, to the slab and to each other. A star marks what is adsorbed. Energies are electronic, with no zero-point energy unless they say so. PET-MAD ran with D3 dispersion. The slab is Ru100, with its lowest 50 atoms held, in a cell of 1.59 nm² by 25 Å, with a dipole correction. Its k-mesh is 2×2 shifted for structures and 3×3 shifted for energies, which are extrapolated from a Gaussian smearing of 0.2 eV. Each energy had a search for lower electronic states. rev-vdW-DF2's also tested for a magnet, and the other methods have spin only where it found one. In a bond or a structure the slab's atoms are marked (s) and the layer's (l), and z is from the slab's highest atom under the layer alone. Atoms count as bonded within 1.22 times the sum of their covalent radii plus 0.1 Å, and hollows of different stacking aren't told apart. Wavenumbers are with the slab held still, so by the reduced mass the stretch of a bond to one of its atoms is too low, by up to about half where that atom is much the lighter. The layer is held still too, so the stretch of a heavy atom's bond to one of its light atoms can be several times too low. The layer's copies are spectators, and whatever the equation names is added to them. Every structure has that same count, which stay whole on the slab but are arranged anew, and its energy is taken against the layer alone, as its own search arranged it, which needn't be the lowest way. What is added can squeeze the spectators into the rest of a small cell, which can cost more than on a wide face at this coverage. Only a metal atom that is added, bare or in a complex, may bond to spectators, and not if one of its ligands is their like. Any other bond to one counts as another species, and so as another step. Whether such a layer would form, or last at a process's temperature, isn't tested here.", "the_layer_alone_in_rev-vdW-DF2": {"copies_by_their_bonds": {"C to 1 Ru (×5)": 2}}, "known_errors": ["Against 9 binding energies of H, O and small molecules on Ru, Rh and Ir, derived from measurements, the mean absolute error was 0.33 eV (29% of the mean size) in rev-vdW-DF2, 0.49 (43%) in r²SCAN+rVV10, 0.33 (29%) in optB88-vdW and 0.29 (25%) in RPBE. In rev-vdW-DF2, all of them were too strong. RPBE's error is mostly that of NH₃ and two alkanes, which it binds too weakly or not at all. In rev-vdW-DF2, 7 differences between them of over 0.2 eV (0.61 on average) were 25% off, and 100% had the right sign. So rev-vdW-DF2 missed our pass mark (0.2 eV and 25%, with differences under 50% off and 85% right in sign). Trends between faces are barely tested. No measured case had a halogen, a precursor or a large ligand, or was on Mo or a compound.", "That check is of clean faces. Among spectators only two values were checked, water's binding among O on Ru and CO's barrier to burning among O on Rh (with 0.44 of a layer, against the measured 0.5), and the mean absolute error was 0.18 eV (20% of the mean size) in rev-vdW-DF2, 0.33 (37%) in r²SCAN+rVV10, 0.18 (21%) in optB88-vdW and 0.27 (30%) in RPBE. These are too few for a pass.", "A lower arrangement may exist. A fragment that is no step's reactant has seldom had such a start.", "Of 161 random states and tops on covered faces, a search twice as long from another seed found one lower by over 0.1 eV for 29 (18%), by 1.12 eV at most, and only a higher one for 25. It found one for 1 of the 2 that had none.", "In 14 random cases with no spin in the narrower cells, VASP's r²SCAN+rVV10 gave the saddles' heights over their two ends within 0.008 eV of this program's on average (1.0% of their mean size), and 0.04 eV at worst."], "search": "The learned potential PET-MAD relaxed 69 starts, and then 32 changes to the lowest. Another learned potential relaxed the lowest again. DFT relaxed 4 of the proposed structures.", "reaction": "NH3(g) → NH3*", "its_energy_eV": {"covered": {"rev-vdW-DF2": -0.99, "r²SCAN+rVV10": -1.1, "optB88-vdW": -0.97, "RPBE": -0.43, "range": "0.67 eV, 77% of their mean size (0.13 eV without RPBE)", "signs": "agree"}, "clean": {"rev-vdW-DF2": -1.19, "r²SCAN+rVV10": -1.3, "optB88-vdW": -1.17, "RPBE": -0.64}}, "rise_from_the_clean_face_eV": {"rev-vdW-DF2": 0.2, "r²SCAN+rVV10": 0.2, "optB88-vdW": 0.2, "RPBE": 0.22, "range": "0.02 eV, 10% of their mean size (0.00 eV without RPBE)", "signs": "agree"}, "in_rev-vdW-DF2": {"bonded": "N to 1 Ru", "bonded_on_the_clean_face": "N to 1 Ru", "bonds_to_the_slab_Å": {"N1–Ru(s)": [2.2]}, "own_bonds_Å": {"N1–H2": 1.02, "N1–H3": 1.02, "N1–H4": 1.02}, "bader_charge_e": 0.1, "bader_charges_e": {"N1": -1.02, "H2": 0.37, "H3": 0.37, "H4": 0.38}, "work_function_eV": {"the_layer_alone": 3.92, "with_it": 3.59}, "wavenumbers_cm-1": "102 116 118 344 575 578 1104 1566 1568 3289 3418 3423", "to_the_nearest_spectators_Å": ["H2–H(l) 3.53", "H3–H(l) 4.35"], "structure_Å": "N1 0.00 0.00 2.18; H2 0.01 0.96 2.54; H3 0.82 -0.51 2.54; H4 -0.85 -0.47 2.50; Ru(s) 0.05 0.03 -0.02; H(l) 3.37 2.02 2.53; H(l) 4.59 -2.66 2.30"}, "notes": ["Some of the clean face's values are from a cell of another width."], "run_times": ["a search for a fragment's layers with the learned potential PET-MAD (208 atoms): 3,954 s on 16 vCPUs (AMD EPYC).", "anneals by molecular dynamics, and relaxations with a learned potential, and not DFT (136 atoms): 114 s on one shared H100.", "relaxations with a learned potential, and not DFT, 2 runs (136 to 140 atoms): 2 s each on one shared H100.", "rev-vdW-DF2 relaxation of a slab in our DFT code, 8 runs (136 to 140 atoms): 252 to 1,043 s each on 16 vCPUs (AMD EPYC, Intel Xeon).", "rev-vdW-DF2 single point on a slab in our DFT code, with a search for lower electronic states, 3 runs (136 to 140 atoms): 80 to 1,098 s each on 16 vCPUs (AMD EPYC).", "a search for a fragment's poses with the learned potential PET-MAD (104 atoms): 155 s on 16 vCPUs (Intel Xeon).", "a search for a fragment's poses among spectators with the learned potential PET-MAD (140 atoms): 627 s on 16 vCPUs (Intel Xeon).", "r²SCAN+rVV10 single point on a slab in our DFT code, with a search for lower electronic states, 2 runs (136 to 140 atoms): 437 to 1,060 s each on 16 vCPUs (AMD EPYC, Intel Xeon).", "optB88-vdW single point on a slab in our DFT code, with a search for lower electronic states, 2 runs (136 to 140 atoms): 120 to 159 s each on 16 vCPUs (AMD EPYC, Intel Xeon).", "RPBE single point on a slab in our DFT code, with a search for lower electronic states, 2 runs (136 to 140 atoms): 109 to 115 s each on 16 vCPUs (AMD EPYC).", "rev-vdW-DF2 force constants of an adsorbate by finite differences in our DFT code (140 atoms): 770 s on 16 vCPUs (AMD EPYC)."]}